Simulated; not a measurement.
{"formula": "Li2PdP2O7", "space_group": "Imma", "property": "orbital make-up of the electronic states", "method": {"name": "r²SCAN, with Löwdin's projections of the states", "program": "our DFT code", "known_error": "In our tests on 61 crystals, our DFT code and VASP agreed within 0.05 eV on a centre and 1 point on a share nine times in ten, but another choice of orbitals often changes a share by 10 to 60% of itself, and typically moves a centre by 0.1 eV, or by 0.3 for an early metal's d and 0.7 for a metal's p."}, "notes": ["Our DFT code projects the states on free atoms' orbitals, made orthogonal by Löwdin's method, and our own script averages over energy, so counts and shares are approximate.", "A shell's centre is the mean energy of the middle 80% of its filled states, over all its element's atoms, and its marks are the means around their 10% and 90% points. Its count includes its share of the bonds, so a formally empty shell has one too.", "Energies are from the valence-band top, and states are counted down to −12 eV. A shell may have gaps between its marks, so its centre is a mean and needn't be a level. Weight in a distant band can pull a mark far out, and the centre too.", "The shares of the highest filled and the lowest empty state are means over any states that are degenerate with them. Those within 0.3 eV can differ, since a flatter band nearby can outweigh that state.", "The rest of the states lies in shells that aren't named, such as most elements' outer s, or in no orbital, as between the atoms. Most metals' empty p shells aren't projected on, so their neighbours' counts and shares take in part of that weight.", "The remaining notes are on the crystal's structure and ground state.", "A real form can lie above another if it is made at high pressure or temperature. DFT can also misrank two forms, as r²SCAN puts rutile above anatase, and hcp Co above bcc.", "In our tests on compounds of Rh, Ir, Pd, Pt or Au with oxygen or a halogen, the gap in r²SCAN was typically 30 to 50% narrower than HSE06's, which may itself be too wide."], "caution": "Some of these results are doubtful; see the notes after them.", "structure": {"cell": {"a": 6.39, "b": 13.036, "c": 7.176}, "sites": [["Li", "8g", 0.25, 0.0212, 0.25], ["Pd", "4c", 0.25, 0.25, 0.25], ["P", "8h", 0, 0.1399, 0.5549], ["O", "4e", 0, 0.25, 0.6555], ["O", "8h", 0, 0.0585, 0.7019], ["O", "16j", 0.2003, 0.1352, 0.4352]], "relaxed_in": "r²SCAN", "starting_structure": "a measured one from the Crystallography Open Database"}, "values": {"filled_shells": {"Pd 4d": {"electrons_per_atom": 8.6, "centre_eV": -2.28, "lower_mark_eV": -6.2, "upper_mark_eV": -0.8}, "P 3p": {"electrons_per_atom": 1.1, "centre_eV": -7.13, "lower_mark_eV": -10.3, "upper_mark_eV": -4.1}, "O 2p": {"electrons_per_atom": 5.0, "centre_eV": -4.77, "lower_mark_eV": -8.3, "upper_mark_eV": -2.5}}, "shares_within_0.3_eV_of_the_valence_band_top_percent": {"Pd 4d": 78, "O 2p": 14, "the rest": 7}, "shares_within_0.3_eV_of_the_conduction_band_bottom_percent": {"Pd 4d": 55, "O 2p": 33, "P 3p": 3, "the rest": 9}, "shares_of_the_highest_filled_state_percent": {"Pd 4d": 79, "O 2p": 14, "the rest": 6}, "shares_of_the_lowest_empty_state_percent": {"Pd 4d": 56, "O 2p": 29, "P 3p": 4, "the rest": 10}}, "ground_state": {"method": "r²SCAN", "program": "our DFT code", "energy_above_hull_meV_per_atom": 7, "magnetic_order": "none"}, "notes_on_the_results": {"notes": ["What a shell has below the lowest energy that is counted, as in the 2s bands of N, O and F, is left out, so its count can be short. That limit may run through a band here, so the marks and centres of P 3p may depend on it.", "The remaining notes are on the crystal's structure and ground state.", "The crystal's relaxation moved far from the starting structure.", "Its volume ends 9% larger and its cell's c ends 23% longer than in the measured structure from which it began, which is beyond the usual error.", "The crystal lies 7 meV per atom above another structure of this formula, one built by analogy with a form of Na₂PdP₂O₇, in space group Imma too but with its atoms arranged differently."]}, "run_times": {"this_property": ["Our DFT code, r²SCAN single point with density of states (24 atoms, 5×5×5 k-mesh, 10×10×10 k-mesh for the density of states): 30 s on 16 vCPUs (AMD EPYC)."]}}